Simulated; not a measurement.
{"formula": "In2Te2S", "space_group": "Imm2", "property": "refractive index and optical absorption", "method": {"name": "r²SCAN+rVV10 by independent particles, moved to HSE06's gap, without excitons, local fields, phonons or spin–orbit coupling", "program": "dft", "known_error": "In our tests on 54 crystals with direct gaps over 1.2 eV, it missed the refractive index measured below the gap by 3% on average, while Abbe numbers were about a quarter too high, and absorption near the edge was often only half the measured."}, "notes": ["If p, d or f levels of Te form a band edge, spin–orbit coupling mixes them, which can shrink the spread between polarisations.", "The onsets share the error of HSE06's gap. In our tests on 150 semiconductors to which it gave 1 to 4 eV, HSE06 missed the measured gap by 0.3 eV on average, and was up to about 1 eV too narrow in ionic ones.", "The remaining notes are on the crystal's structure and ground state.", "The gap in r²SCAN+rVV10 is typically 20 to 30% too narrow, by our tests.", "With spin–orbit coupling a gap in r²SCAN+rVV10 is usually too narrow, so it needn't be nearer the real one than the gap without."], "caution": "Some of these results are doubtful; see the notes after them.", "structure": {"cell": {"a": 4.36, "b": 12.726, "c": 5.894}, "sites": [["In", "4d", 0, 0.1507, 0], ["Te", "4d", 0, 0.3533, 0.1907], ["S", "2a", 0, 0, 0.2503]], "relaxed_in": "r²SCAN+rVV10", "starting_structure": "a calculated one, made by putting other elements into a structure from the Materials Project or the Crystallography Open Database and relaxing it with the learned potential PET-OMat"}, "values": {"refractive_index_at_long_wavelengths": 2.8, "electronic_permittivity": 7.85, "refractive_index_at_589_nm": 3.3, "refractive_index_at_589_nm_by_polarisation": {"along a": 3.28, "along b": 3.38, "along c": 3.24}, "birefringence_at_long_wavelengths": 0.146, "birefringence_at_589_nm": 0.144, "abbe_number": null, "onset_of_direct_absorption_at_1_per_μm_eV": 1.88, "onset_above_band_gap_eV": 0.06, "onset_of_direct_absorption_at_10_per_μm_eV": 2.5, "direct_absorption_at_589_nm_per_μm": 2.7, "efficiency_of_an_ideal_solar_cell_0.5_μm_thick_by_direct_absorption_percent": 23.9}, "ground_state": {"method": "r²SCAN+rVV10", "program": "dft", "energy_above_hull_meV_per_atom": 42, "magnetic_order": "none"}, "notes_on_the_results": {"notes": ["Every transition is moved up by 0.36 eV, which makes the least direct gap 1.82 eV, as in HSE06. That is also its band gap.", "The transition across r²SCAN+rVV10's least direct gap, at Γ, is allowed: its Kane energy 2|p|²/m is 6.1 eV, as a mean over polarisations (8.2 along a, 10 along b and 0.00 along c). That is summed over the 2 transitions within about 0.03 eV of the lowest.", "Some polarisation reaches 1 per μm at 1.85 eV, and at 2.08 eV all of them do, a spread of 0.24 eV. By axis, it is first reached at 1.86 eV along a, 1.85 eV along b and 2.08 eV along c.", "Up to 9 eV, the mean ε₂, smoothed, has a peak of 11 at 4.5 eV.", "Light of 589 nm lies above the direct gap, so the index there is the real part of a complex one, which we haven't tested and which can change fast with the wavelength. The mean index rises by 0.3307 from 656 to 486 nm, for an Abbe number of 7.0, which doesn't count, since the crystal absorbs at or near those wavelengths.", "Sunlight (AM1.5G) offers 19.1 mA/cm² above the band gap of 1.82 eV, of which a film 500 nm thick on a mirror, with no reflection at its front, absorbs 17.1. With only the radiative loss of a perfect absorber with that gap, a film's efficiency would be 23.9%.", "Spin–orbit coupling, which is left out, narrows the least direct gap by 0.19 eV, and may move the onsets by as much. The absorption at 589 nm could then be much stronger."]}, "run_times": {"this_property": ["HSE06 single point with band energies (5 atoms, 135 k-points, bands at 6 k-points): 54 s on 16 vCPUs (AMD EPYC).", "r²SCAN+rVV10 single point with independent-particle optics, 2 runs (5 atoms, 120 k-points): 22 s (1 k-point for the optics, 9 empty bands) and 2.4 min (29 empty bands) on 4 vCPUs (AMD EPYC).", "Together these used 26 vCPU-minutes."]}}